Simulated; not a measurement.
{"series": "Core levels of the products of the adsorption of Sn(NMe2)4 on bare silicides and aluminides", "what_changes": "the compound", "about": "These values are gathered from the members' own records, and the series may have further members that aren't given here. A pair of members is compared in the methods that have both. The methods disagree on it if two put it in opposite orders, each by more than any stated margin, and it's otherwise too close to tell if one is within that margin. Signs are counted likewise. A percentage is null where the mean size is within the margin. Agreement between methods doesn't show that they're right.", "quantities": [{"quantity": "Sn 3d5/2 binding energy from the Fermi level, in eV", "methods_and_checks": ["Plane-wave PAW DFT in VASP 6.6.1, as the difference of total energies with and without a core hole, corrected on a surface for the hole's periodic images. Each functional takes the same structure, which r²SCAN+rVV10 in our DFT code relaxed, mostly from a learned potential's proposal. Each element's binding energies are tied to one measured line, so the functionals' agreement on their size shows little, and it's their changes between members that test them. The runs have a frozen core, and on our test molecules r²SCAN's 2p shifts of Al, Si, P and S were on average 6 to 7% larger than all-electron PySCF's, by up to 0.6 eV, and some metals' were off by as large a share or more. A small shift whose initial- and final-state parts nearly cancel can be off by a larger one. A member with unlike atoms of an element gives the sort that its note names. Unless the quantity names an element, that atom can be of another element from one member to the next, as the one that binds comes first. Outside metals each face has its own zero, its vacuum level, so a change of binding energy between faces includes that of their potentials, and spectra wouldn't show it as it stands. Members can differ in their site and coverage, and their own records have the known errors."], "members": [{"member": "bare C54-TiSi₂(001)", "note": "3d5/2 of Sn in C2H6NSn, bonded to N, and to Si of the surface; its sort is unchecked against measurements", "r²SCAN": 485.5, "RPBE": 485.42, "PBEsol": 485.4}, {"member": "bare CoSi₂(111), ending in a Si–Co–Si trilayer", "note": "3d5/2 of Sn in C6H18N3Sn, bonded to 3 N, and to Co and 2 Si of the surface; its sort is unchecked against measurements", "r²SCAN": 486.07, "RPBE": 485.97, "PBEsol": 485.91}, {"member": "bare NiSi(010), in the setting Pnma, whose b is the shortest axis", "note": "3d5/2 of Sn in C6H18N3Sn, bonded to 3 N, and to Ni of the surface; its sort is unchecked against measurements", "r²SCAN": 486.14, "RPBE": 486.01, "PBEsol": 485.94}, {"member": "bare RuAl(110)", "note": "3d5/2 of Sn in C6H18N3Sn, bonded to 3 N, and to Ru of the surface; its sort is unchecked against measurements", "r²SCAN": 485.31, "RPBE": 485.26, "PBEsol": 485.22}], "agreement": {"margin": 0.1, "all methods": {"on_each_member's_sign": {"agree": 4, "disagree": 0}, "on_each_pair's_order": {"agree": 5, "disagree": 0, "too_close_to_tell": 1}}, "RPBE against r²SCAN": {"on_each_member's_sign": {"agree": 4, "disagree": 0}, "on_each_pair's_order": {"agree": 5, "disagree": 0, "too_close_to_tell": 1}, "mean_difference": -0.09, "mean_absolute_difference_as_percent_of_the_mean_size": 0.0, "mean_absolute_difference_in_changes_between_members_as_percent_of_their_mean_size": 8.5}, "PBEsol against r²SCAN": {"on_each_member's_sign": {"agree": 4, "disagree": 0}, "on_each_pair's_order": {"agree": 5, "disagree": 0, "too_close_to_tell": 1}, "mean_difference": -0.137, "mean_absolute_difference_as_percent_of_the_mean_size": 0.0, "mean_absolute_difference_in_changes_between_members_as_percent_of_their_mean_size": 12.7}}}, {"quantity": "shift from free Sn(NMe2)4's Sn bonded to 4 N, in eV", "methods_and_checks": ["Plane-wave PAW DFT in VASP 6.6.1, as the difference of total energies with and without a core hole, corrected on a surface for the hole's periodic images. Each functional takes the same structure, which r²SCAN+rVV10 in our DFT code relaxed, mostly from a learned potential's proposal. Each element's binding energies are tied to one measured line, so the functionals' agreement on their size shows little, and it's their changes between members that test them. The runs have a frozen core, and on our test molecules r²SCAN's 2p shifts of Al, Si, P and S were on average 6 to 7% larger than all-electron PySCF's, by up to 0.6 eV, and some metals' were off by as large a share or more. A small shift whose initial- and final-state parts nearly cancel can be off by a larger one. A member with unlike atoms of an element gives the sort that its note names. Unless the quantity names an element, that atom can be of another element from one member to the next, as the one that binds comes first. Outside metals each face has its own zero, its vacuum level, so a change of binding energy between faces includes that of their potentials, and spectra wouldn't show it as it stands. Members can differ in their site and coverage, and their own records have the known errors."], "members": [{"member": "bare C54-TiSi₂(001)", "note": "3d5/2 of Sn in C2H6NSn, bonded to N, and to Si of the surface; counted from free Sn(NMe2)4's Sn bonded to 4 N; its sort is unchecked against measurements", "r²SCAN": -2.22, "RPBE": -2.24, "PBEsol": -2.09}, {"member": "bare CoSi₂(111), ending in a Si–Co–Si trilayer", "note": "3d5/2 of Sn in C6H18N3Sn, bonded to 3 N, and to Co and 2 Si of the surface; counted from free Sn(NMe2)4's Sn bonded to 4 N; its sort is unchecked against measurements", "r²SCAN": -0.11, "RPBE": -0.3, "PBEsol": -0.22}, {"member": "bare NiSi(010), in the setting Pnma, whose b is the shortest axis", "note": "3d5/2 of Sn in C6H18N3Sn, bonded to 3 N, and to Ni of the surface; counted from free Sn(NMe2)4's Sn bonded to 4 N; its sort is unchecked against measurements", "r²SCAN": -0.62, "RPBE": -0.77, "PBEsol": -0.66}, {"member": "bare RuAl(110)", "note": "3d5/2 of Sn in C6H18N3Sn, bonded to 3 N, and to Ru of the surface; counted from free Sn(NMe2)4's Sn bonded to 4 N; its sort is unchecked against measurements", "r²SCAN": -1.42, "RPBE": -1.48, "PBEsol": -1.31}], "agreement": {"margin": 0.1, "all methods": {"on_each_member's_sign": {"agree": 4, "disagree": 0}, "on_each_pair's_order": {"agree": 6, "disagree": 0}}, "RPBE against r²SCAN": {"on_each_member's_sign": {"agree": 4, "disagree": 0}, "on_each_pair's_order": {"agree": 6, "disagree": 0}, "mean_difference": -0.105, "mean_absolute_difference_as_percent_of_the_mean_size": 9.6, "mean_absolute_difference_in_changes_between_members_as_percent_of_their_mean_size": 8.4}, "PBEsol against r²SCAN": {"on_each_member's_sign": {"agree": 4, "disagree": 0}, "on_each_pair's_order": {"agree": 6, "disagree": 0}, "mean_difference": 0.0225, "mean_absolute_difference_as_percent_of_the_mean_size": 8.9, "mean_absolute_difference_in_changes_between_members_as_percent_of_their_mean_size": 12.2}}}, {"quantity": "N 1s binding energy from the Fermi level, in eV", "methods_and_checks": ["Plane-wave PAW DFT in VASP 6.6.1, as the difference of total energies with and without a core hole, corrected on a surface for the hole's periodic images. Each functional takes the same structure, which r²SCAN+rVV10 in our DFT code relaxed, mostly from a learned potential's proposal. Each element's binding energies are tied to one measured line, so the functionals' agreement on their size shows little, and it's their changes between members that test them. The runs have a frozen core, and on our test molecules r²SCAN's 2p shifts of Al, Si, P and S were on average 6 to 7% larger than all-electron PySCF's, by up to 0.6 eV, and some metals' were off by as large a share or more. A small shift whose initial- and final-state parts nearly cancel can be off by a larger one. A member with unlike atoms of an element gives the sort that its note names. Unless the quantity names an element, that atom can be of another element from one member to the next, as the one that binds comes first. Outside metals each face has its own zero, its vacuum level, so a change of binding energy between faces includes that of their potentials, and spectra wouldn't show it as it stands. Members can differ in their site and coverage, and their own records have the known errors."], "members": [{"member": "bare C54-TiSi₂(001)", "note": "1s of N in C2H6N, bonded to 2 C, and to Ti of the surface; its sort is unchecked against measurements", "r²SCAN": 397.86, "RPBE": 397.88, "PBEsol": 398.05}, {"member": "bare CoSi₂(111), ending in a Si–Co–Si trilayer", "note": "1s of N in C2H6N, bonded to 2 C, and to Si of the surface; its sort is unchecked against measurements", "r²SCAN": 397.94, "RPBE": 397.98, "PBEsol": 398.13}, {"member": "bare NiSi(010), in the setting Pnma, whose b is the shortest axis", "note": "1s of N in C6H18N3Sn, bonded to 2 C and Sn, and to Si of the surface; the mean of 1 at 399.08 and 1 at 399.46 in r²SCAN; its sort is unchecked against measurements", "r²SCAN": 399.27, "RPBE": 399.24, "PBEsol": 399.36}, {"member": "bare RuAl(110)", "note": "1s of N in C2H6N, bonded to 2 C, and to Al and Ru of the surface; its sort is unchecked against measurements", "r²SCAN": 398.18, "RPBE": 398.22, "PBEsol": 398.39}], "agreement": {"margin": 0.1, "all methods": {"on_each_member's_sign": {"agree": 4, "disagree": 0}, "on_each_pair's_order": {"agree": 5, "disagree": 0, "too_close_to_tell": 1}}, "RPBE against r²SCAN": {"on_each_member's_sign": {"agree": 4, "disagree": 0}, "on_each_pair's_order": {"agree": 5, "disagree": 0, "too_close_to_tell": 1}, "mean_difference": 0.0175, "mean_absolute_difference_as_percent_of_the_mean_size": 0.0, "mean_absolute_difference_in_changes_between_members_as_percent_of_their_mean_size": 5.1}, "PBEsol against r²SCAN": {"on_each_member's_sign": {"agree": 4, "disagree": 0}, "on_each_pair's_order": {"agree": 5, "disagree": 0, "too_close_to_tell": 1}, "mean_difference": 0.17, "mean_absolute_difference_as_percent_of_the_mean_size": 0.0, "mean_absolute_difference_in_changes_between_members_as_percent_of_their_mean_size": 8.1}}}, {"quantity": "shift from free Sn(NMe2)4's N bonded to 2 C and Sn, in eV", "methods_and_checks": ["Plane-wave PAW DFT in VASP 6.6.1, as the difference of total energies with and without a core hole, corrected on a surface for the hole's periodic images. Each functional takes the same structure, which r²SCAN+rVV10 in our DFT code relaxed, mostly from a learned potential's proposal. Each element's binding energies are tied to one measured line, so the functionals' agreement on their size shows little, and it's their changes between members that test them. The runs have a frozen core, and on our test molecules r²SCAN's 2p shifts of Al, Si, P and S were on average 6 to 7% larger than all-electron PySCF's, by up to 0.6 eV, and some metals' were off by as large a share or more. A small shift whose initial- and final-state parts nearly cancel can be off by a larger one. A member with unlike atoms of an element gives the sort that its note names. Unless the quantity names an element, that atom can be of another element from one member to the next, as the one that binds comes first. Outside metals each face has its own zero, its vacuum level, so a change of binding energy between faces includes that of their potentials, and spectra wouldn't show it as it stands. Members can differ in their site and coverage, and their own records have the known errors."], "members": [{"member": "bare C54-TiSi₂(001)", "note": "1s of N in C2H6N, bonded to 2 C, and to Ti of the surface; counted from free Sn(NMe2)4's N bonded to 2 C and Sn; its sort is unchecked against measurements", "r²SCAN": -1.76, "RPBE": -1.78, "PBEsol": -1.65}, {"member": "bare CoSi₂(111), ending in a Si–Co–Si trilayer", "note": "1s of N in C2H6N, bonded to 2 C, and to Si of the surface; counted from free Sn(NMe2)4's N bonded to 2 C and Sn; its sort is unchecked against measurements", "r²SCAN": -0.15, "RPBE": -0.28, "PBEsol": -0.21}, {"member": "bare NiSi(010), in the setting Pnma, whose b is the shortest axis", "note": "1s of N in C6H18N3Sn, bonded to 2 C and Sn, and to Si of the surface; the mean of 1 at 0.42 and 1 at 0.80 in r²SCAN; counted from free Sn(NMe2)4's N bonded to 2 C and Sn; its sort is unchecked against measurements", "r²SCAN": 0.61, "RPBE": 0.45, "PBEsol": 0.55}, {"member": "bare RuAl(110)", "note": "1s of N in C2H6N, bonded to 2 C, and to Al and Ru of the surface; counted from free Sn(NMe2)4's N bonded to 2 C and Sn; its sort is unchecked against measurements", "r²SCAN": -0.46, "RPBE": -0.52, "PBEsol": -0.36}], "agreement": {"margin": 0.1, "all methods": {"on_each_member's_sign": {"agree": 4, "disagree": 0}, "on_each_pair's_order": {"agree": 6, "disagree": 0}}, "RPBE against r²SCAN": {"on_each_member's_sign": {"agree": 4, "disagree": 0}, "on_each_pair's_order": {"agree": 6, "disagree": 0}, "mean_difference": -0.0925, "mean_absolute_difference_as_percent_of_the_mean_size": 12.4, "mean_absolute_difference_in_changes_between_members_as_percent_of_their_mean_size": 6.6}, "PBEsol against r²SCAN": {"on_each_member's_sign": {"agree": 4, "disagree": 0}, "on_each_pair's_order": {"agree": 6, "disagree": 0}, "mean_difference": 0.0225, "mean_absolute_difference_as_percent_of_the_mean_size": 11.1, "mean_absolute_difference_in_changes_between_members_as_percent_of_their_mean_size": 9.0}}}, {"quantity": "C 1s binding energy from the Fermi level, in eV", "methods_and_checks": ["Plane-wave PAW DFT in VASP 6.6.1, as the difference of total energies with and without a core hole, corrected on a surface for the hole's periodic images. Each functional takes the same structure, which r²SCAN+rVV10 in our DFT code relaxed, mostly from a learned potential's proposal. Each element's binding energies are tied to one measured line, so the functionals' agreement on their size shows little, and it's their changes between members that test them. The runs have a frozen core, and on our test molecules r²SCAN's 2p shifts of Al, Si, P and S were on average 6 to 7% larger than all-electron PySCF's, by up to 0.6 eV, and some metals' were off by as large a share or more. A small shift whose initial- and final-state parts nearly cancel can be off by a larger one. A member with unlike atoms of an element gives the sort that its note names. Unless the quantity names an element, that atom can be of another element from one member to the next, as the one that binds comes first. Outside metals each face has its own zero, its vacuum level, so a change of binding energy between faces includes that of their potentials, and spectra wouldn't show it as it stands. Members can differ in their site and coverage, and their own records have the known errors."], "members": [{"member": "bare C54-TiSi₂(001)", "note": "1s of C in C2H6NSn, bonded to 3 H and N, and to Ti of the surface; its sort is unchecked against measurements", "r²SCAN": 285.8, "RPBE": 285.72, "PBEsol": 285.73}, {"member": "bare CoSi₂(111), ending in a Si–Co–Si trilayer", "note": "1s of C in C2H6N, bonded to 3 H and N; its sort is unchecked against measurements", "r²SCAN": 285.3, "RPBE": 285.31, "PBEsol": 285.28}, {"member": "bare NiSi(010), in the setting Pnma, whose b is the shortest axis", "note": "1s of C in C6H18N3Sn, bonded to 3 H and N; its sort is unchecked against measurements", "r²SCAN": 285.64, "RPBE": 285.6, "PBEsol": 285.54}, {"member": "bare RuAl(110)", "note": "1s of C in C2H6N, bonded to 3 H and N, and to Ru of the surface; its sort is unchecked against measurements", "r²SCAN": 285.31, "RPBE": 285.3, "PBEsol": 285.32}], "agreement": {"margin": 0.1, "all methods": {"on_each_member's_sign": {"agree": 4, "disagree": 0}, "on_each_pair's_order": {"agree": 5, "disagree": 0, "too_close_to_tell": 1}}, "RPBE against r²SCAN": {"on_each_member's_sign": {"agree": 4, "disagree": 0}, "on_each_pair's_order": {"agree": 5, "disagree": 0, "too_close_to_tell": 1}, "mean_difference": -0.03, "mean_absolute_difference_as_percent_of_the_mean_size": 0.0, "mean_absolute_difference_in_changes_between_members_as_percent_of_their_mean_size": 16.4}, "PBEsol against r²SCAN": {"on_each_member's_sign": {"agree": 4, "disagree": 0}, "on_each_pair's_order": {"agree": 5, "disagree": 0, "too_close_to_tell": 1}, "mean_difference": -0.045, "mean_absolute_difference_as_percent_of_the_mean_size": 0.0, "mean_absolute_difference_in_changes_between_members_as_percent_of_their_mean_size": 20.8}}}, {"quantity": "shift from free Sn(NMe2)4's C bonded to 3 H and N, in eV", "methods_and_checks": ["Plane-wave PAW DFT in VASP 6.6.1, as the difference of total energies with and without a core hole, corrected on a surface for the hole's periodic images. Each functional takes the same structure, which r²SCAN+rVV10 in our DFT code relaxed, mostly from a learned potential's proposal. Each element's binding energies are tied to one measured line, so the functionals' agreement on their size shows little, and it's their changes between members that test them. The runs have a frozen core, and on our test molecules r²SCAN's 2p shifts of Al, Si, P and S were on average 6 to 7% larger than all-electron PySCF's, by up to 0.6 eV, and some metals' were off by as large a share or more. A small shift whose initial- and final-state parts nearly cancel can be off by a larger one. A member with unlike atoms of an element gives the sort that its note names. Unless the quantity names an element, that atom can be of another element from one member to the next, as the one that binds comes first. Outside metals each face has its own zero, its vacuum level, so a change of binding energy between faces includes that of their potentials, and spectra wouldn't show it as it stands. Members can differ in their site and coverage, and their own records have the known errors."], "members": [{"member": "bare C54-TiSi₂(001)", "note": "1s of C in C2H6NSn, bonded to 3 H and N, and to Ti of the surface; counted from free Sn(NMe2)4's C bonded to 3 H and N; its sort is unchecked against measurements", "r²SCAN": -1.41, "RPBE": -1.51, "PBEsol": -1.37}, {"member": "bare CoSi₂(111), ending in a Si–Co–Si trilayer", "note": "1s of C in C2H6N, bonded to 3 H and N; counted from free Sn(NMe2)4's C bonded to 3 H and N; its sort is unchecked against measurements", "r²SCAN": -0.37, "RPBE": -0.52, "PBEsol": -0.46}, {"member": "bare NiSi(010), in the setting Pnma, whose b is the shortest axis", "note": "1s of C in C6H18N3Sn, bonded to 3 H and N; counted from free Sn(NMe2)4's C bonded to 3 H and N; its sort is unchecked against measurements", "r²SCAN": -0.61, "RPBE": -0.75, "PBEsol": -0.67}, {"member": "bare RuAl(110)", "note": "1s of C in C2H6N, bonded to 3 H and N, and to Ru of the surface; counted from free Sn(NMe2)4's C bonded to 3 H and N; its sort is unchecked against measurements", "r²SCAN": -0.91, "RPBE": -1.0, "PBEsol": -0.83}], "agreement": {"margin": 0.1, "all methods": {"on_each_member's_sign": {"agree": 4, "disagree": 0}, "on_each_pair's_order": {"agree": 6, "disagree": 0}}, "RPBE against r²SCAN": {"on_each_member's_sign": {"agree": 4, "disagree": 0}, "on_each_pair's_order": {"agree": 6, "disagree": 0}, "mean_difference": -0.12, "mean_absolute_difference_as_percent_of_the_mean_size": 14.5, "mean_absolute_difference_in_changes_between_members_as_percent_of_their_mean_size": 6.4}, "PBEsol against r²SCAN": {"on_each_member's_sign": {"agree": 4, "disagree": 0}, "on_each_pair's_order": {"agree": 6, "disagree": 0}, "mean_difference": -0.0075, "mean_absolute_difference_as_percent_of_the_mean_size": 8.2, "mean_absolute_difference_in_changes_between_members_as_percent_of_their_mean_size": 17.8}}}, {"quantity": "shift from the substrate's own line, of a surface atom that the species has changed, in eV", "methods_and_checks": ["Plane-wave PAW DFT in VASP 6.6.1, as the difference of total energies with and without a core hole, corrected on a surface for the hole's periodic images. Each functional takes the same structure, which r²SCAN+rVV10 in our DFT code relaxed, mostly from a learned potential's proposal. Each element's binding energies are tied to one measured line, so the functionals' agreement on their size shows little, and it's their changes between members that test them. The runs have a frozen core, and on our test molecules r²SCAN's 2p shifts of Al, Si, P and S were on average 6 to 7% larger than all-electron PySCF's, by up to 0.6 eV, and some metals' were off by as large a share or more. A small shift whose initial- and final-state parts nearly cancel can be off by a larger one. A member with unlike atoms of an element gives the sort that its note names. Unless the quantity names an element, that atom can be of another element from one member to the next, as the one that binds comes first. Outside metals each face has its own zero, its vacuum level, so a change of binding energy between faces includes that of their potentials, and spectra wouldn't show it as it stands. Members can differ in their site and coverage, and their own records have the known errors."], "members": [{"member": "bare C54-TiSi₂(001)", "note": "2p3/2 of surface Ti bonded to 7 Si, and to N of the species; its sort is unchecked against measurements", "r²SCAN": 0.82, "RPBE": 0.75, "PBEsol": 0.75}, {"member": "bare CoSi₂(111), ending in a Si–Co–Si trilayer", "note": "2p3/2 of surface Si bonded to 3 Co and 2 Si, and to N of the species; its sort is unchecked against measurements", "r²SCAN": 0.03, "RPBE": 0.02, "PBEsol": 0.02}, {"member": "bare NiSi(010), in the setting Pnma, whose b is the shortest axis", "note": "2p3/2 of surface Ni bonded to 4 Si, and to Sn of the species; its sort is unchecked against measurements", "r²SCAN": -0.51, "RPBE": -0.51, "PBEsol": -0.51}, {"member": "bare RuAl(110)", "note": "3d5/2 of surface Ru bonded to 6 Al and 4 Ru, and to N of the species; its sort is unchecked against measurements", "r²SCAN": 0.06, "RPBE": 0.05, "PBEsol": 0.07}], "agreement": {"margin": 0.1, "all methods": {"on_each_member's_sign": {"agree": 2, "disagree": 0, "too_close_to_tell": 2}, "on_each_pair's_order": {"agree": 5, "disagree": 0, "too_close_to_tell": 1}}, "RPBE against r²SCAN": {"on_each_member's_sign": {"agree": 2, "disagree": 0, "too_close_to_tell": 2}, "on_each_pair's_order": {"agree": 5, "disagree": 0, "too_close_to_tell": 1}, "mean_difference": -0.0225, "mean_absolute_difference_as_percent_of_the_mean_size": 6.3, "mean_absolute_difference_in_changes_between_members_as_percent_of_their_mean_size": 5.2}, "PBEsol against r²SCAN": {"on_each_member's_sign": {"agree": 2, "disagree": 0, "too_close_to_tell": 2}, "on_each_pair's_order": {"agree": 5, "disagree": 0, "too_close_to_tell": 1}, "mean_difference": -0.0175, "mean_absolute_difference_as_percent_of_the_mean_size": 6.3, "mean_absolute_difference_in_changes_between_members_as_percent_of_their_mean_size": 6.2}}}]}